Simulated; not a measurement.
{"formula": "NaAg2TcF8", "space_group": "P2/m", "property": "Bader charges", "method": {"name": "r²SCAN+rVV10, with Bader's analysis of the density", "program": "our DFT code", "known_error": "In our tests on over 100 crystals, our DFT code's and VASP's mean charges of an element differed by 0.01 e in the median, and by about 0.3 e at most, in perchlorates, where our DFT code's match a calculation with all the electrons."}, "notes": ["A Bader charge is not an oxidation state: in a salt it's usually smaller, and in an alloy it also counts how the atoms share the space.", "Our own script averages the atoms' charges, and gives any maximum of the density on a bond between two like atoms of a non-metal or metalloid to those atoms.", "The remaining notes are on the crystal's structure and ground state.", "Without a U, the gap in r²SCAN+rVV10 of a compound with moments on an open d shell can be several times too narrow.", "r²SCAN+rVV10 can choose the wrong magnetic order, or give one to a crystal that really has none."], "caution": "The crystal's structure or ground state is in some doubt; see the notes after the results.", "structure": {"cell": {"a": 4.662, "b": 6.982, "c": 5.274, "beta": 96.67}, "sites": [["Na", "1a", 0, 0, 0], ["Ag", "2l", 0.5, 0.2476, 0.5], ["Tc", "1b", 0, 0.5, 0], ["F", "2m", 0.3968, 0, 0.2596], ["F", "2n", 0.3657, 0.5, 0.2233], ["F", "4o", 0.1129, 0.2951, 0.7856]], "relaxed_in": "r²SCAN+rVV10", "starting_structure": "a calculated one from the Alexandria database"}, "values": {"mean_charges_e": {"Na": 0.91, "Ag": 1.05, "Tc": 2.42, "F": -0.68}, "mean_basin_volumes_Å3": {"Na": 8.7, "Ag": 17.4, "Tc": 10.4, "F": 14.4}}, "ground_state": {"method": "r²SCAN+rVV10", "program": "our DFT code", "energy_above_hull_meV_per_atom": 46, "magnetic_order": "antiferromagnetic"}, "notes_on_the_results": {"notes": ["The remaining notes are on the crystal's structure and ground state.", "The crystal's relaxation moved far from the starting structure."]}, "run_times": {"this_property": ["Our DFT code, r²SCAN+rVV10 single point with Bader charges (24 atoms, 280 k-points, spin-polarised): 33 s on 16 vCPUs (AMD EPYC)."]}}